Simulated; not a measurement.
{"material": "amorphous SiO₂/largely crystalline HfO₂ with an oxide layer of 75% Gd and 25% B", "family": "dipole layers between amorphous silica and largely crystalline hafnia", "design": {"dopant": "B", "codopant": "Gd", "share": 75}, "added_cations_1e14_per_cm2": {"B": 1.81, "Gd": 5.44}, "method": "Learned potentials made this structure. NEP89 quenched the two films, and PET-MAD relaxed them, and then, with every mass set to 25 u, melted the middle of the stack at 5000 K, held it at 3200 K for 4.5 ps, cooled it to 1400 K in 9 ps and then to 100 K, and relaxed it. r²SCAN in VASP at 420 eV (PAW, Γ point, dipole correction) then relaxed it for up to 12 steps, towards 0.12 eV/Å. Atoms tagged 0 stayed where the potentials put them, and those tagged 2 moved as one body. A threshold shift is the vacuum step of a blank, which is the same stack with a layer of HfO₂, less this stack's. The learned potential is poor for open 4f shells, so it melted Y in place of Gd, and only the DFT relaxation tells the two apart. There Gd is trivalent, with its 4f electrons held in the core, so their levels are left out of the gap. Our DFT code has no PAW file of Eu, Gd or Yb with 4f in the core, so VASP calculated these cells. The undoped ones are our DFT code's.", "check_against_measurements": "This method missed its check: for six elements, differences between mean shifts were 0.32 V off, where 0.25 was allowed and predicting no change gives 0.44. That supports a large change's direction, and not its size. The other quantities are unchecked. No measured shift was compared for B. Measured with Gd alone, in other stacks: about −0.35 V from a cap of unknown dose, though +0.11 V without the gate's silicon overlayer (Caraveo-Frescas et al., Applied Physics Letters, 2012).", "limits": "There is no silicon channel, gate metal or fixed charge, and the layer was put at the interface by hand. The potentials have no explicit long-range electrostatics. PET-MAD's energies favour large dipoles more than r²SCAN's do, so it probably exaggerates differences between layers. The slab's free faces can set its gap. The melt's height is fixed by an assumed volume for each oxide, which the added thickness mostly repeats.", "note": "This is one small glass. Its step scatters from glass to glass by 0.6 to 1.2 V, depending on the layer, so only the mean of many is a prediction. A state's shares are of its weight inside VASP's PAW spheres, and another division would give other shares.", "zero_of_the_shifts": "The blank only adds HfO₂ to HfO₂, which should shift nothing, yet its vacuum step lies 0.26 ± 0.05 V from that of the stack with no layer, for an unknown cause. So the zero of these shifts is unsure by about that much, and those from the blank were mostly more negative than the measured ones.", "threshold_shift_of_all_cells_V": {"mean": -0.361, "standard_error": 0.087, "cells": 128, "mean_from_the_stack_with_no_layer": -0.096}, "r2SCAN": {"vacuum_step_hafnia_less_silica_eV": -1.196, "slab_gap_eV": 4.45, "highest_filled_state_shares": {"Si": 0.01, "O": 0.93, "Hf": 0.02, "Gd": 0.04, "B": 0.0}, "lowest_empty_state_shares": {"Si": 0.0, "O": 0.14, "Hf": 0.86, "Gd": 0.0, "B": 0.0}, "threshold_shift_V": -0.283, "largest_force_left_eV_per_angstrom": 0.752, "dopants": {"B": {"effective_coordination_number": 2.96, "oxygen_bond_angstrom": 1.375, "share_of_its_oxygens_on_Si": 0.17, "share_of_its_oxygens_on_Hf": 0.67}, "Gd": {"effective_coordination_number": 5.56, "oxygen_bond_angstrom": 2.302, "share_of_its_oxygens_on_Si": 0.4, "share_of_its_oxygens_on_Hf": 0.7}}, "Si_O_Si_bridges": 41, "oxygens_on_one_Si": 14, "O_O_bonds": 0}, "structure_from_the_learned_potentials": {"cell_angstrom": [10.5, 10.5, 29.0], "elements": "Si O Si O O O O O O Si O O Si O O O Si O O O Si O O O Si O O O O O Si O Si Si Si Si Si Si O O O O O Si Si O O O Si O O Si O Si Si O O Si O Si O O O O Si O O O O O Si O O Hf O O O O O O O O Hf Hf O Hf O O Hf O O O O O O O O O Hf Hf Hf Hf Hf Hf Hf O Hf O O O O O Hf Hf Hf Hf O O O Hf O O O Hf O O O Hf O O O O O Hf Hf O O O O Hf O Hf O O O Gd O Gd Gd O Gd O B Gd O O O O Gd O O O O B", "tags": "00101001100001000111111100000101000011100011011011010110011001000110111021122122111211212121211222121211122111121121221122221122221212211212122111111111111111111111", "positions_angstrom": [[4.132, 8.754, 5.873], [2.688, 8.373, 5.171], [7.065, 2.514, 16.517], [7.721, 10.191, 6.234], [8.372, 1.517, 16.485], [3.812, 10.216, 6.481], [1.936, 1.716, 5.992], [4.078, 3.438, 9.988], [4.953, 9.402, 11.492], [5.612, 3.394, 6.585], [0.353, 2.418, 8.081], [10.269, 0.332, 6.587], [8.254, 7.881, 8.408], [9.338, 2.678, 10.265], [8.756, 3.938, 7.844], [3.432, 5.638, 8.291], [9.342, 2.672, 8.675], [1.795, 2.715, 10.476], [3.197, 7.555, 12.13], [6.506, 2.859, 10.704], [4.398, 7.948, 11.062], [6.216, 5.274, 9.802], [8.238, 2.444, 12.625], [1.563, 6.614, 10.19], [0.407, 1.832, 6.543], [3.043, 1.366, 8.261], [9.001, 9.326, 8.391], [4.945, 4.82, 6.162], [0.233, 7.231, 5.493], [7.18, 2.923, 18.125], [9.237, 6.753, 5.931], [3.728, 7.836, 9.598], [8.638, 3.799, 6.217], [2.546, 6.866, 8.916], [3.883, 5.871, 6.736], [1.753, 7.31, 6.018], [1.891, 6.524, 11.831], [6.642, 2.582, 12.286], [3.736, 0.976, 10.679], [9.83, 2.774, 5.716], [2.514, 5.866, 5.841], [5.71, 3.415, 8.189], [0.136, 3.663, 12.267], [1.73, 3.534, 11.913], [7.04, 8.724, 6.015], [5.73, 1.224, 12.553], [7.817, 3.702, 15.656], [8.46, 1.379, 8.197], [5.633, 3.794, 9.716], [0.02, 1.103, 12.282], [4.424, 7.41, 6.761], [6.374, 7.286, 15.956], [5.634, 8.903, 5.211], [6.988, 6.31, 10.796], [9.675, 2.411, 11.826], [9.16, 6.843, 7.554], [8.917, 5.226, 5.503], [3.133, 2.136, 9.735], [7.889, 7.318, 9.868], [3.354, 1.25, 6.692], [6.888, 8.104, 7.537], [2.425, 4.983, 11.959], [7.098, 3.296, 5.92], [4.581, 2.198, 6.181], [8.854, 0.055, 7.347], [3.494, 0.195, 13.221], [5.479, 8.562, 15.597], [1.863, 7.658, 7.638], [7.801, 5.647, 11.982], [5.689, 7.075, 11.42], [4.478, 0.36, 11.944], [8.114, 7.74, 5.268], [9.167, 1.508, 23.774], [8.745, 1.425, 18.583], [10.215, 1.499, 20.016], [6.358, 1.506, 23.825], [9.168, 5.01, 23.772], [2.215, 8.45, 20.176], [1.428, 3.257, 22.013], [3.924, 8.507, 23.776], [6.857, 7.229, 17.572], [10.185, 4.897, 20.066], [3.172, 8.252, 18.338], [10.462, 10.255, 23.401], [2.668, 8.654, 16.438], [3.428, 4.977, 18.657], [3.918, 1.513, 23.77], [5.172, 5.088, 19.952], [7.796, 1.508, 22.302], [3.177, 6.542, 14.901], [3.96, 6.756, 21.816], [7.736, 5.183, 19.987], [9.174, 8.509, 23.775], [9.354, 6.472, 18.718], [0.813, 6.864, 12.936], [3.916, 5.011, 23.776], [6.357, 5.006, 23.826], [3.953, 3.264, 21.816], [5.927, 3.128, 19.718], [5.212, 6.757, 23.401], [9.842, 3.086, 16.017], [2.547, 5.008, 22.3], [0.873, 3.19, 19.714], [0.67, 6.816, 19.891], [6.059, 6.888, 19.426], [6.678, 3.258, 22.012], [10.465, 6.757, 23.397], [10.221, 0.048, 17.943], [2.24, 10.242, 18.236], [5.022, 1.288, 19.437], [2.209, 4.958, 20.246], [9.204, 3.256, 21.818], [1.436, 0.884, 13.697], [1.101, 10.036, 16.397], [7.795, 5.008, 22.301], [6.229, 10.212, 19.858], [9.207, 10.256, 21.817], [1.109, 5.008, 23.823], [7.759, 7.074, 15.158], [0.898, 10.338, 19.787], [1.108, 1.506, 23.829], [6.365, 8.509, 23.827], [6.682, 10.256, 22.009], [5.208, 3.258, 23.399], [7.506, 10.28, 18.357], [10.283, 8.617, 19.697], [6.683, 6.759, 22.015], [5.215, 10.256, 23.4], [1.432, 10.258, 22.013], [3.958, 10.254, 21.818], [2.204, 1.578, 20.146], [9.208, 6.759, 21.815], [7.329, 8.378, 20.18], [2.551, 8.509, 22.302], [2.544, 1.508, 22.302], [2.084, 3.436, 18.13], [4.641, 3.472, 18.203], [1.434, 6.759, 22.007], [10.314, 4.838, 15.28], [10.458, 3.256, 23.402], [1.85, 6.626, 18.282], [7.8, 8.508, 22.303], [1.115, 8.506, 23.824], [4.94, 8.747, 19.292], [5.645, 1.95, 16.101], [3.648, 8.718, 14.501], [2.81, 1.089, 15.729], [0.832, 6.747, 15.096], [7.539, 5.235, 14.064], [5.991, 3.62, 13.331], [4.258, 2.503, 14.512], [5.509, 5.938, 15.37], [9.007, 5.451, 19.55], [8.857, 8.51, 17.952], [1.405, 9.524, 14.379], [0.305, 1.452, 15.262], [10.439, 8.379, 16.392], [2.443, 2.626, 13.068], [3.456, 1.688, 17.837], [3.765, 4.321, 15.495], [10.005, 3.053, 17.988], [7.44, 1.557, 20.24], [4.408, 6.641, 18.074], [4.108, 5.597, 15.257]]}, "structure_after_r2SCAN": {"cell_angstrom": [10.5, 10.5, 29.0], "elements": "Si O Si O O O O O O Si O O Si O O O Si O O O Si O O O Si O O O O O Si O Si Si Si Si Si Si O O O O O Si Si O O O Si O O Si O Si Si O O Si O Si O O O O Si O O O O O Si O O Hf O O O O O O O O Hf Hf O Hf O O Hf O O O O O O O O O Hf Hf Hf Hf Hf Hf Hf O Hf O O O O O Hf Hf Hf Hf O O O Hf O O O Hf O O O Hf O O O O O Hf Hf O O O O Hf O Hf O O O Gd O Gd Gd O Gd O B Gd O O O O Gd O O O O B", "tags": "00101001100001000111111100000101000011100011011011010110011001000110111021122122111211212121211222121211122111121121221122221122221212211212122111111111111111111111", "positions_angstrom": [[4.132, 8.754, 5.873], [2.688, 8.373, 5.171], [6.713, 2.065, 16.218], [7.721, 10.191, 6.234], [8.035, 1.101, 16.132], [3.812, 10.216, 6.481], [1.936, 1.716, 5.992], [4.016, 3.478, 9.944], [4.895, 9.359, 11.502], [5.612, 3.394, 6.585], [0.353, 2.418, 8.081], [10.269, 0.332, 6.587], [8.254, 7.881, 8.408], [9.222, 2.712, 10.253], [8.756, 3.938, 7.844], [3.432, 5.638, 8.291], [9.342, 2.672, 8.675], [1.75, 2.637, 10.442], [3.16, 7.469, 12.073], [6.403, 2.815, 10.7], [4.383, 7.908, 11.04], [6.226, 5.25, 9.804], [8.111, 2.586, 12.652], [1.54, 6.586, 10.159], [0.407, 1.832, 6.543], [3.043, 1.366, 8.261], [9.001, 9.326, 8.391], [4.945, 4.82, 6.162], [0.233, 7.231, 5.493], [6.733, 2.348, 17.841], [9.237, 6.753, 5.931], [3.718, 7.837, 9.578], [8.638, 3.799, 6.217], [2.546, 6.866, 8.916], [3.883, 5.871, 6.736], [1.753, 7.31, 6.018], [1.86, 6.426, 11.786], [6.496, 2.567, 12.287], [3.794, 0.997, 10.625], [9.83, 2.774, 5.716], [2.514, 5.866, 5.841], [5.71, 3.415, 8.189], [0.045, 3.753, 12.139], [1.629, 3.494, 11.84], [7.04, 8.724, 6.015], [5.672, 1.164, 12.558], [7.424, 3.369, 15.53], [8.46, 1.379, 8.197], [5.587, 3.794, 9.708], [-0.151, 1.189, 12.288], [4.424, 7.41, 6.761], [5.87, 6.945, 15.954], [5.634, 8.903, 5.211], [6.989, 6.293, 10.794], [9.54, 2.496, 11.819], [9.16, 6.843, 7.554], [8.917, 5.226, 5.503], [3.123, 2.137, 9.714], [7.889, 7.304, 9.865], [3.354, 1.25, 6.692], [6.888, 8.104, 7.537], [2.426, 4.895, 11.856], [7.098, 3.296, 5.92], [4.581, 2.198, 6.181], [8.854, 0.055, 7.347], [3.319, 0.141, 13.081], [4.882, 8.196, 15.788], [1.863, 7.658, 7.638], [7.78, 5.639, 11.999], [5.677, 7.053, 11.395], [4.421, 0.326, 11.917], [8.114, 7.74, 5.268], [8.73, 0.944, 23.359], [8.294, 0.885, 18.246], [9.769, 0.949, 19.668], [5.921, 0.942, 23.409], [8.731, 4.446, 23.357], [1.778, 7.842, 19.77], [0.991, 2.693, 21.598], [3.486, 7.942, 23.36], [6.338, 6.668, 17.52], [9.772, 4.37, 19.738], [2.699, 7.736, 17.946], [10.025, 9.691, 22.986], [2.052, 8.146, 16.056], [3.0, 4.372, 18.133], [3.481, 0.949, 23.355], [4.72, 4.498, 19.578], [7.358, 0.943, 21.886], [2.965, 6.273, 14.592], [3.522, 6.192, 21.4], [7.319, 4.607, 19.673], [8.737, 7.944, 23.36], [8.928, 5.862, 18.307], [0.778, 6.7, 12.904], [3.478, 4.446, 23.361], [5.92, 4.442, 23.41], [3.516, 2.7, 21.4], [5.473, 2.574, 19.401], [4.775, 6.193, 22.986], [9.426, 2.717, 15.824], [2.11, 4.444, 21.884], [0.414, 2.658, 19.377], [0.252, 6.237, 19.447], [5.46, 6.371, 19.285], [6.241, 2.693, 21.596], [10.028, 6.193, 22.982], [9.699, -0.492, 17.616], [1.677, 9.662, 17.874], [4.59, 0.741, 19.206], [1.796, 4.445, 19.8], [8.767, 2.692, 21.402], [1.294, 0.802, 13.669], [0.524, 9.56, 16.05], [7.358, 4.443, 21.886], [5.79, 9.658, 19.48], [8.77, 9.692, 21.402], [0.671, 4.444, 23.407], [7.329, 6.978, 15.253], [0.368, 9.764, 19.44], [0.671, 0.942, 23.413], [5.927, 7.944, 23.412], [6.244, 9.692, 21.594], [4.77, 2.693, 22.984], [7.029, 9.764, 17.956], [9.848, 8.024, 19.276], [6.246, 6.194, 21.599], [4.778, 9.691, 22.984], [0.994, 9.694, 21.598], [3.521, 9.69, 21.403], [1.743, 1.008, 19.763], [8.771, 6.194, 21.4], [6.855, 7.86, 19.84], [2.113, 7.944, 21.886], [2.107, 0.944, 21.887], [1.585, 2.857, 17.767], [4.201, 2.845, 17.891], [0.997, 6.195, 21.592], [9.727, 4.512, 15.0], [10.021, 2.692, 22.986], [1.336, 6.116, 17.754], [7.362, 7.943, 21.887], [0.677, 7.942, 23.409], [4.423, 8.264, 18.978], [5.337, 1.481, 15.738], [3.3, 8.551, 14.276], [2.532, 0.888, 15.43], [0.681, 6.274, 15.078], [7.522, 5.101, 14.078], [5.763, 3.617, 13.261], [3.994, 2.522, 14.474], [5.171, 5.597, 15.28], [8.57, 4.889, 19.199], [8.324, 7.915, 17.517], [1.109, 9.404, 14.07], [-0.0, 1.138, 15.187], [9.945, 7.945, 15.937], [2.233, 2.6, 13.057], [2.96, 1.066, 17.655], [3.254, 4.259, 15.747], [9.498, 2.607, 17.769], [7.018, 0.977, 19.876], [3.904, 6.138, 17.85], [3.772, 5.419, 15.226]]}, "run_times": ["melt and quench of 2 cells with the learned potential PET-MAD, 64 runs (164 atoms): 2,567 to 9,556 s each on 4 vCPUs (AMD EPYC, Intel Xeon).", "r²SCAN relaxation in VASP, 128 runs (164 atoms): 756 to 5,720 s each on 16 vCPUs (AMD EPYC, Intel Xeon).", "HSE06 single point in VASP, 4 runs (164 atoms): 1,456 to 2,248 s each on 16 vCPUs (AMD EPYC, Intel Xeon)."]}